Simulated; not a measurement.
{"formula": "La3ReO8", "space_group": "Cmcm", "property": "infrared spectrum", "method": {"name": "r²SCAN, from the harmonic vibrations at Γ and the Born charges", "program": "dft", "known_error": "In our tests of r²SCAN on 200 measured infrared and Raman lines of 41 crystals, half of the frequencies were within 1.6% and nine in ten within 7%, soft ones worst, but no intensity was compared with a measurement."}, "notes": ["By symmetry, the optical modes are 11Ag + 11B1g + 5B2g + 9B3g, seen in Raman spectra alone; 9B1u + 11B2u + 9B3u, seen in infrared spectra alone; and 4Au, seen in neither.", "Only a few kinds of bond are examined in naming a mode's motion, so it may also stretch others.", "The lines are at their harmonic, transverse frequencies, and a negative one is imaginary. Stability away from Γ wasn't calculated. Intensities are areas, averaged over directions and for a mole of the formula as it's written. A relative one has the largest as 100, and is null where symmetry forbids the line. Brackets give the direction of the field that is absorbed. Only the main shares of the kinetic energy are given.", "The values leave out spin–orbit coupling.", "The remaining notes are on the crystal's structure and ground state.", "The gap in r²SCAN is typically 20 to 30% too narrow, by our tests."], "caution": "Some of these results are doubtful; see the notes after them.", "values": {"infrared_active_lines": 29, "strongest_line_cm-1": null, "as_calculated_for_the_unstable_structure": {"strongest_line_cm-1": 583, "its_intensity_km_per_mol": 1948, "total_intensity_km_per_mol": 15059, "highest_polar_longitudinal_frequency_cm-1": 840, "lines": [{"frequency_cm-1": -87, "symmetry": "B1u (∥ c)", "relative_intensity": 1, "raman_active": false, "kinetic_energy": "O 68%, La 30%"}, {"frequency_cm-1": -69, "symmetry": "B2g", "relative_intensity": null, "raman_active": true, "kinetic_energy": "La 60%, O 40%"}, {"frequency_cm-1": -61, "symmetry": "B3g", "relative_intensity": null, "raman_active": true, "kinetic_energy": "O 62%, La 37%", "motion": "turns ReO₆ groups"}, {"frequency_cm-1": 38, "symmetry": "B1u (∥ c)", "relative_intensity": 34, "raman_active": false, "kinetic_energy": "La 46%, O 32%, Re 22%"}, {"frequency_cm-1": 71, "symmetry": "B1g", "relative_intensity": null, "raman_active": true, "kinetic_energy": "La 70%, Re 21%"}, {"frequency_cm-1": 73, "symmetry": "B3g", "relative_intensity": null, "raman_active": true, "kinetic_energy": "Re 50%, O 39%", "motion": "shifts ReO₆ groups"}, {"frequency_cm-1": 80, "symmetry": "Ag", "relative_intensity": null, "raman_active": true, "kinetic_energy": "Re 47%, La 46%"}, {"frequency_cm-1": 85, "symmetry": "Au", "relative_intensity": null, "raman_active": false, "kinetic_energy": "La 66%, O 34%"}, {"frequency_cm-1": 94, "symmetry": "B3u (∥ a)", "relative_intensity": 2, "raman_active": false, "kinetic_energy": "La 87%"}, {"frequency_cm-1": 96, "symmetry": "B2u (∥ b)", "relative_intensity": 3, "raman_active": false, "kinetic_energy": "La 76%, Re 19%"}, {"frequency_cm-1": 101, "symmetry": "Ag", "relative_intensity": null, "raman_active": true, "kinetic_energy": "La 93%"}, {"frequency_cm-1": 101, "symmetry": "B3g", "relative_intensity": null, "raman_active": true, "kinetic_energy": "La 63%, O 35%"}, {"frequency_cm-1": 106, "symmetry": "B1g", "relative_intensity": null, "raman_active": true, "kinetic_energy": "La 92%"}, {"frequency_cm-1": 127, "symmetry": "B1g", "relative_intensity": null, "raman_active": true, "kinetic_energy": "La 74%, Re 20%"}, {"frequency_cm-1": 133, "symmetry": "B1u (∥ c)", "relative_intensity": 7, "raman_active": false, "kinetic_energy": "O 55%, La 44%"}, {"frequency_cm-1": 146, "symmetry": "B2u (∥ b)", "relative_intensity": 33, "raman_active": false, "kinetic_energy": "La 62%, O 20%, Re 18%"}, {"frequency_cm-1": 153, "symmetry": "B2g", "relative_intensity": null, "raman_active": true, "kinetic_energy": "O 65%, La 35%"}, {"frequency_cm-1": 154, "symmetry": "B3g", "relative_intensity": null, "raman_active": true, "kinetic_energy": "La 77%, Re 16%"}, {"frequency_cm-1": 158, "symmetry": "B3u (∥ a)", "relative_intensity": 29, "raman_active": false, "kinetic_energy": "La 48%, Re 32%, O 20%"}, {"frequency_cm-1": 160, "symmetry": "B1g", "relative_intensity": null, "raman_active": true, "kinetic_energy": "La 53%, Re 26%, O 21%"}, {"frequency_cm-1": 162, "symmetry": "Ag", "relative_intensity": null, "raman_active": true, "kinetic_energy": "La 54%, Re 23%, O 23%"}, {"frequency_cm-1": 172, "symmetry": "B2u (∥ b)", "relative_intensity": 4, "raman_active": false, "kinetic_energy": "La 88%"}, {"frequency_cm-1": 183, "symmetry": "B1u (∥ c)", "relative_intensity": 0, "raman_active": false, "kinetic_energy": "O 83%, La 17%", "motion": "bends ReO₆ groups"}, {"frequency_cm-1": 184, "symmetry": "B3u (∥ a)", "relative_intensity": 18, "raman_active": false, "kinetic_energy": "La 83%"}, {"frequency_cm-1": 190, "symmetry": "Au", "relative_intensity": null, "raman_active": false, "kinetic_energy": "O 67%, La 33%", "motion": "turns ReO₆ groups"}, {"frequency_cm-1": 210, "symmetry": "B1g", "relative_intensity": null, "raman_active": true, "kinetic_energy": "O 96%", "motion": "turns ReO₆ groups"}, {"frequency_cm-1": 210, "symmetry": "Ag", "relative_intensity": null, "raman_active": true, "kinetic_energy": "La 97%"}, {"frequency_cm-1": 222, "symmetry": "B3g", "relative_intensity": null, "raman_active": true, "kinetic_energy": "O 98%", "motion": "bends ReO₆ groups"}, {"frequency_cm-1": 226, "symmetry": "B3u (∥ a)", "relative_intensity": 6, "raman_active": false, "kinetic_energy": "O 84%", "motion": "turns ReO₆ groups"}, {"frequency_cm-1": 255, "symmetry": "B1u (∥ c)", "relative_intensity": 63, "raman_active": false, "kinetic_energy": "O 90%", "motion": "stretches La–O"}, {"frequency_cm-1": 258, "symmetry": "B1g", "relative_intensity": null, "raman_active": true, "kinetic_energy": "O 91%", "motion": "stretches La–O"}, {"frequency_cm-1": 265, "symmetry": "B2g", "relative_intensity": null, "raman_active": true, "kinetic_energy": "O 97%", "motion": "stretches La–O"}, {"frequency_cm-1": 267, "symmetry": "Au", "relative_intensity": null, "raman_active": false, "kinetic_energy": "O 98%", "motion": "stretches La–O"}, {"frequency_cm-1": 269, "symmetry": "Ag", "relative_intensity": null, "raman_active": true, "kinetic_energy": "O 90%", "motion": "bends ReO₆ groups"}, {"frequency_cm-1": 280, "symmetry": "B2u (∥ b)", "relative_intensity": 39, "raman_active": false, "kinetic_energy": "O 77%", "motion": "bends ReO₆ groups"}, {"frequency_cm-1": 285, "symmetry": "B3u (∥ a)", "relative_intensity": 94, "raman_active": false, "kinetic_energy": "O 86%", "motion": "stretches La–O"}, {"frequency_cm-1": 300, "symmetry": "B1u (∥ c)", "relative_intensity": 21, "raman_active": false, "kinetic_energy": "O 65%, Re 33%", "motion": "bends ReO₆ groups"}, {"frequency_cm-1": 307, "symmetry": "B3u (∥ a)", "relative_intensity": 1, "raman_active": false, "kinetic_energy": "O 97%", "motion": "bends ReO₆ groups"}, {"frequency_cm-1": 307, "symmetry": "B2u (∥ b)", "relative_intensity": 86, "raman_active": false, "kinetic_energy": "O 91%", "motion": "bends ReO₆ groups"}, {"frequency_cm-1": 328, "symmetry": "B1g", "relative_intensity": null, "raman_active": true, "kinetic_energy": "O 97%", "motion": "bends ReO₆ groups"}, {"frequency_cm-1": 354, "symmetry": "B3g", "relative_intensity": null, "raman_active": true, "kinetic_energy": "O 72%, Re 19%", "motion": "bends ReO₆ groups"}, {"frequency_cm-1": 363, "symmetry": "B3g", "relative_intensity": null, "raman_active": true, "kinetic_energy": "O 98%", "motion": "stretches La–O"}, {"frequency_cm-1": 371, "symmetry": "Ag", "relative_intensity": null, "raman_active": true, "kinetic_energy": "O 88%", "motion": "bends ReO₆ groups"}, {"frequency_cm-1": 378, "symmetry": "B1u (∥ c)", "relative_intensity": 45, "raman_active": false, "kinetic_energy": "O 98%", "motion": "stretches La–O"}, {"frequency_cm-1": 379, "symmetry": "B2g", "relative_intensity": null, "raman_active": true, "kinetic_energy": "O 98%", "motion": "stretches La–O"}, {"frequency_cm-1": 379, "symmetry": "B1g", "relative_intensity": null, "raman_active": true, "kinetic_energy": "O 89%", "motion": "stretches La–O"}, {"frequency_cm-1": 382, "symmetry": "B3u (∥ a)", "relative_intensity": 41, "raman_active": false, "kinetic_energy": "O 83%", "motion": "bends ReO₆ groups"}, {"frequency_cm-1": 426, "symmetry": "B2u (∥ b)", "relative_intensity": 12, "raman_active": false, "kinetic_energy": "O 97%", "motion": "stretches La–O"}, {"frequency_cm-1": 438, "symmetry": "Au", "relative_intensity": null, "raman_active": false, "kinetic_energy": "O 100%", "motion": "bends ReO₆ groups"}, {"frequency_cm-1": 439, "symmetry": "B1u (∥ c)", "relative_intensity": 1, "raman_active": false, "kinetic_energy": "O 97%", "motion": "bends ReO₆ groups"}, {"frequency_cm-1": 439, "symmetry": "Ag", "relative_intensity": null, "raman_active": true, "kinetic_energy": "O 96%", "motion": "stretches La–O"}, {"frequency_cm-1": 439, "symmetry": "B1g", "relative_intensity": null, "raman_active": true, "kinetic_energy": "O 99%", "motion": "bends ReO₆ groups"}, {"frequency_cm-1": 442, "symmetry": "B3g", "relative_intensity": null, "raman_active": true, "kinetic_energy": "O 96%", "motion": "bends ReO₆ groups"}, {"frequency_cm-1": 459, "symmetry": "B2g", "relative_intensity": null, "raman_active": true, "kinetic_energy": "O 100%", "motion": "bends ReO₆ groups"}, {"frequency_cm-1": 479, "symmetry": "B2u (∥ b)", "relative_intensity": 5, "raman_active": false, "kinetic_energy": "O 97%", "motion": "stretches La–O"}, {"frequency_cm-1": 508, "symmetry": "B3u (∥ a)", "relative_intensity": 11, "raman_active": false, "kinetic_energy": "O 99%", "motion": "bends ReO₆ groups"}, {"frequency_cm-1": 551, "symmetry": "B1g", "relative_intensity": null, "raman_active": true, "kinetic_energy": "O 100%", "motion": "bends ReO₆ groups"}, {"frequency_cm-1": 566, "symmetry": "Ag", "relative_intensity": null, "raman_active": true, "kinetic_energy": "O 98%", "motion": "stretches Re–O antisymmetrically"}, {"frequency_cm-1": 579, "symmetry": "B3g", "relative_intensity": null, "raman_active": true, "kinetic_energy": "O 93%", "motion": "stretches Re–O antisymmetrically"}, {"frequency_cm-1": 583, "symmetry": "B1u (∥ c)", "relative_intensity": 100, "raman_active": false, "kinetic_energy": "O 94%", "motion": "stretches Re–O antisymmetrically"}, {"frequency_cm-1": 583, "symmetry": "B3u (∥ a)", "relative_intensity": 54, "raman_active": false, "kinetic_energy": "O 96%", "motion": "stretches Re–O antisymmetrically"}, {"frequency_cm-1": 584, "symmetry": "B2u (∥ b)", "relative_intensity": 10, "raman_active": false, "kinetic_energy": "O 97%", "motion": "stretches Re–O antisymmetrically"}, {"frequency_cm-1": 605, "symmetry": "B1g", "relative_intensity": null, "raman_active": true, "kinetic_energy": "O 91%", "motion": "stretches Re–O antisymmetrically"}, {"frequency_cm-1": 611, "symmetry": "Ag", "relative_intensity": null, "raman_active": true, "kinetic_energy": "O 99%", "motion": "stretches Re–O antisymmetrically"}, {"frequency_cm-1": 640, "symmetry": "B2u (∥ b)", "relative_intensity": 30, "raman_active": false, "kinetic_energy": "O 97%", "motion": "stretches Re–O antisymmetrically"}, {"frequency_cm-1": 699, "symmetry": "Ag", "relative_intensity": null, "raman_active": true, "kinetic_energy": "O 93%", "motion": "stretches Re–O antisymmetrically"}, {"frequency_cm-1": 731, "symmetry": "B2u (∥ b)", "relative_intensity": 21, "raman_active": false, "kinetic_energy": "O 97%", "motion": "stretches Re–O antisymmetrically"}, {"frequency_cm-1": 837, "symmetry": "B2u (∥ b)", "relative_intensity": 2, "raman_active": false, "kinetic_energy": "O 100%", "motion": "stretches Re–O symmetrically"}, {"frequency_cm-1": 841, "symmetry": "Ag", "relative_intensity": null, "raman_active": true, "kinetic_energy": "O 100%", "motion": "stretches Re–O symmetrically"}]}}, "structure": {"cell": {"a": 8.69, "b": 12.465, "c": 6.23}, "sites": [["La", "4c", 0, 0.1027, 0.25], ["La", "8g", 0.2238, 0.3847, 0.25], ["Re", "4c", 0, 0.6803, 0.25], ["O", "4c", 0, 0.5345, 0.25], ["O", "4c", 0, 0.8365, 0.25], ["O", "8e", 0.1641, 0, 0], ["O", "8f", 0, 0.3042, 0.0472], ["O", "8g", 0.217, 0.6877, 0.25]], "relaxed_in": "r²SCAN", "starting_structure": "a calculated one from the Materials Project"}, "ground_state": {"method": "r²SCAN", "program": "dft", "energy_above_hull_meV_per_atom": 17, "magnetic_order": "none"}, "notes_on_the_results": {"notes": ["The second strongest line, at 285 cm⁻¹, is 94% as strong as the strongest, so a small error could make them change places. No line or strength counts as a value, since the structure is unstable.", "The Born charges, as means over directions and each element's atoms, are 4.47 for La, 8.14 for Re and −2.69 for O. A line's dipole needn't follow from the mean Born charges, since their principal values run from −4.70 to −1.13 for O.", "An imaginary frequency means that in r²SCAN the crystal would distort along that vibration. Moving the atoms along the vibration at 87i cm⁻¹ would lower the space group to Cmc2_1.", "The remaining notes are on the crystal's structure and ground state.", "The crystal's relaxation began in space group P2_1/m with 24 atoms in the primitive cell, and ended within 0.03 Å of the higher symmetry of space group Cmcm.", "The crystal lies 17 meV per atom above another structure of this formula, one built by analogy with a form of Pr₃ReO₈, in space group P2_1/c."]}, "run_times": {"this_property": ["r²SCAN DFPT Γ-point phonons, permittivity and Born charges with their ground state (24 atoms, 48 k-points, further k-points of its own for the field's response): 2.0 min on 16 vCPUs (Intel Xeon)."]}}